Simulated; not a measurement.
{"formula": "Bi3O4Cl", "space_group": "P4/mmm", "property": "relaxed structure and formation energy", "method": {"name": "r²SCAN", "program": "dft", "known_error": "On oxides and halides in our tests, it missed measured formation enthalpies by 0.07 eV per atom and volumes by 1% on average. Its competing phases and elements may have used any of our builds. Put on one zero, their energies agreed within 0.13 meV per atom in nine of ten, but about one magnetic run in fifty ended in another state."}, "notes": ["A learned potential took the relaxation's first steps, and DFT finished it. No distortion of lower symmetry was looked for, except any that an order of spins or orbitals brings, so the crystal may be unstable against one.", "The values with spin–orbit coupling rest on a further run, with no atom moved. All the others leave it out. In our tests on four compounds of Pb, formation energies lay 0.12 eV per atom below measured enthalpies on average without the coupling, and 0.03 below with it.", "The hull is built from a list of measured and predicted phases of these elements, in the same method. Most of those were relaxed by a learned potential and then loosely by DFT, which in a few left the potential's cell as it was.", "Without spin–orbit coupling, which lowers free atoms of Tl, Pb, Bi and Po, the cohesive energy is too high.", "A label such as Bi1 counts that element's sites, in the structure's order.", "The formation energy is relative to rhombohedral Bi, O₂ molecules and Cl₂ molecules.", "The gap in r²SCAN is typically 20 to 30% too narrow, by our tests.", "With spin–orbit coupling a gap in r²SCAN is usually too narrow, so it needn't be nearer the real one than the gap without."], "values": {"formation_energy_eV_per_atom": -1.349, "energy_above_hull_meV_per_atom": 4, "cohesive_energy_eV_per_atom": 3.79, "band_gap_eV": 1.32, "gap_is_direct": false, "least_direct_gap_eV": 1.94, "density_g_per_cm3": 8.61, "volume_Å3_per_atom": 17.51, "magnetic_order": "none", "formation_energy_with_spin_orbit_eV_per_atom": -1.173, "band_gap_with_spin_orbit_eV": 1.17, "least_direct_gap_with_spin_orbit_eV": 1.77, "dimensions_of_bonding": 3, "is_polar": false, "nearest_neighbours_Å": {"Bi–O": 2.24, "Bi–Cl": 3.41}, "neighbours": {"Bi1": "8 O at 2.46 Å [BiO₈ cube]", "Bi2": "4 O at 2.24 Å and 4 Cl at 3.41 Å", "O": "4 Bi (2 at 2.24 and 2 at 2.46 Å)", "Cl": "8 Bi at 3.41 Å"}, "shortest_distances_of_other_pairs_Å": {"Bi–Bi": 3.78}, "lowest_mixture_of_other_formulas": [{"formula": "Bi24O31Cl10", "space_group": "P2/c", "share_of_atoms": 0.812, "formation_energy_eV_per_atom": -1.369, "structure_is_from": "the Materials Project"}, {"formula": "Bi2O3", "space_group": "P2_1/c", "share_of_atoms": 0.188, "formation_energy_eV_per_atom": -1.284, "structure_is_from": "the Materials Project"}], "energy_above_that_mixture_meV_per_atom": 4}, "measured": ["Measured on Bi3O4Cl (phase not stated): band gap 2.8 eV.", "Measured on Bi3ClO4 (C2/c): band gap 3.16 eV (powder, optical absorption edge).", "Measured on Bi3ClO4 (C2/c): optical gap 2.79 eV (at an unstated temperature, on a powder).", "Measured on Bi3ClO4 (C2/c): volume 18.66 Å³/atom (293 K, diffraction)."], "structure": {"cell": {"a": 3.921, "c": 9.111}, "sites": [["Bi", "1a", 0, 0, 0], ["Bi", "2h", 0.5, 0.5, 0.2824], ["O", "4i", 0, 0.5, 0.1636], ["Cl", "1b", 0, 0, 0.5]], "relaxed_in": "r²SCAN", "before_relaxation": {"source": "a calculated one from the Alexandria database", "space_group": "P4/mmm", "cell": {"a": 3.961, "c": 9.207}, "sites": [["Bi", "1a", 0, 0, 0], ["Bi", "2h", 0.5, 0.5, 0.282], ["O", "4i", 0, 0.5, 0.1625], ["Cl", "1b", 0, 0, 0.5]]}}, "notes_on_the_results": {"notes": ["Through its 8 O, Bi1 shares edges with 12 Bi. Through its 4 O and 4 Cl, Bi2 shares faces with 5 Bi, edges with 8 Bi, and corners with 8 Bi.", "Another structure of this formula, a measured one (COD 8101670) in space group C2/c, lies 2 meV per atom below the crystal, which counts as a tie, and its volume is about 9% larger.", "The relaxed crystal is itself among the listed phases, one built by analogy with a form of Bi₃O₄Br.", "No moments survive from a start with parallel spins.", "The band gap is indirect, from R to Γ. The least direct gap lies at Γ."]}, "run_times": {"relaxation_and_ground_state": ["The learned potential PET-MAD, first guess at the structure, which DFT may not use (8 atoms): 16 s on 4 vCPUs (AMD EPYC).", "r²SCAN single point, 2 runs (8 atoms): 5 s (75 k-points) and 9 s (64 k-points, spin-polarised) on 4 vCPUs (Intel Xeon).", "r²SCAN relaxation, 2 runs (8 atoms): 13 s (256 k-points, 2 steps) and 14 s (64 k-points, 6 steps) on 4 vCPUs (Intel Xeon).", "r²SCAN single point with band energies, 2 runs (8 atoms, 64 k-points): 8 s (bands at 14 k-points) and 10 s (bands at 63 k-points) on 4 vCPUs (Intel Xeon).", "r²SCAN+SOC single point with band energies (8 atoms, 75 k-points, bands at 12 k-points): 17 s on 4 vCPUs (Intel Xeon).", "r²SCAN+SOC single point with band energies (8 atoms, 75 k-points, with a search for the band edges over many further k-points): 7 s on 16 vCPUs (Intel Xeon).", "Together these used 8.0 vCPU-minutes."]}}